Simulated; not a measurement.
{"formula": "LaCuMgSe3", "space_group": "P2_1/m", "property": "refractive index and optical absorption", "method": {"name": "r²SCAN by independent particles, moved to HSE06's gap, without excitons, local fields, phonons or spin–orbit coupling", "program": "dft", "known_error": "In our tests on 54 crystals with direct gaps over 1.2 eV, it missed the refractive index measured below the gap by 3% on average, while Abbe numbers were about a quarter too high, and absorption near the edge was often only half the measured."}, "notes": ["r²SCAN misplaces the f levels of La, so the transitions from or to them are unreliable.", "The onsets share the error of HSE06's gap. In our tests on 80 compounds of Cu or Ag, HSE06 missed the measured gap by 0.35 eV on average, and was usually too narrow.", "Coordinates of k are in the reciprocal axes of the conventional cell.", "The remaining notes are on the crystal's structure and ground state.", "r²SCAN puts Cu's and Ag's filled d levels too high, so such a compound's gap is typically 0.6 to 1.1 eV too narrow, and can close."], "caution": "Some of these results are doubtful; see the notes after them.", "values": {"refractive_index_at_long_wavelengths": 2.68, "electronic_permittivity": 7.2, "refractive_index_at_589_nm": 2.96, "refractive_index_at_589_nm_by_polarisation": {"at 38° from a": 2.85, "along b": 3.01, "at 25° from c": 3.02}, "birefringence_at_long_wavelengths": 0.142, "birefringence_at_589_nm": 0.167, "abbe_number": null, "onset_of_direct_absorption_at_1_per_μm_eV": 2.03, "onset_above_band_gap_eV": 0.5, "onset_of_direct_absorption_at_10_per_μm_eV": 3.12, "direct_absorption_at_589_nm_per_μm": 1.8, "efficiency_of_an_ideal_solar_cell_0.5_μm_thick_by_direct_absorption_percent": 18.3}, "structure": {"cell": {"a": 8.068, "b": 4.011, "c": 8.76, "beta": 103.18}, "sites": [["La", "2e", 0.1872, 0.25, 0.2431], ["Cu", "2e", 0.0754, 0.25, 0.577], ["Mg", "2e", 0.6607, 0.25, 0.1537], ["Se", "2e", 0.1022, 0.25, 0.8629], ["Se", "2e", 0.5688, 0.25, 0.8414], ["Se", "2e", 0.7611, 0.25, 0.478]], "relaxed_in": "r²SCAN", "starting_structure": "a calculated one from the Alexandria database"}, "ground_state": {"method": "r²SCAN", "program": "dft", "energy_above_hull_meV_per_atom": 12, "magnetic_order": "none"}, "notes_on_the_results": {"notes": ["Every transition is moved up by 0.55 eV, which makes the least direct gap 1.58 eV, as in HSE06. The band gap in HSE06 is 1.53 eV, and without phonons nothing is absorbed between the two.", "The transition across r²SCAN's least direct gap, at the zone-boundary point k = (0, 0, 0.5), is weak: its Kane energy 2|p|²/m is 0.12 eV, as a mean over polarisations. The first transition at that point whose mean Kane energy is 1 eV or more lies 1.05 eV higher.", "Direct absorption that is under 1 per μm, but can still matter in a thick piece, begins at the least direct gap of 1.58 eV.", "Some polarisation reaches 1 per μm at 1.72 eV, and at 2.33 eV all of them do, a spread of 0.61 eV. The first polarisation lies along b and the last nearly perpendicular to the ab plane, 90° apart. In between, the strongest absorption falls back to 0.96 per μm, at 1.90 eV.", "Up to 9 eV, the mean ε₂, smoothed, has a peak of 9.7 at 5.8 eV.", "Light of 589 nm lies above the direct gap, so the index there is the real part of a complex one, which we haven't tested and which can change fast with the wavelength. The mean index rises by 0.2277 from 656 to 486 nm, for an Abbe number of 8.6, which doesn't count, since the crystal absorbs at or near those wavelengths.", "Sunlight (AM1.5G) offers 27.9 mA/cm² above the band gap of 1.53 eV, of which a film 500 nm thick on a mirror, with no reflection at its front, absorbs 16.3. With only the radiative loss of a perfect absorber with that gap, a film's efficiency would be 18.3%."]}, "run_times": {"this_property": ["HSE06 single point with band energies (12 atoms, 70 k-points, bands at 2 k-points): 53 s on 16 vCPUs (AMD EPYC).", "r²SCAN single point with independent-particle optics, 2 runs (12 atoms, 72 k-points): 29 s (1 k-point for the optics, 42 empty bands) and 12 min (76 empty bands) on 4 vCPUs (AMD EPYC).", "Together these used 64 vCPU-minutes."]}}